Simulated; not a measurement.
{"formula": "CrFe2SnC", "space_group": "C2/m", "property": "magnetocrystalline anisotropy and orbital moments", "method": {"name": "r²SCAN with spin–orbit coupling, in the projected form, by second variation, summed by tetrahedra, without the spins' canting", "program": "dft", "known_error": "On 20 ferromagnetic metals in our tests, given their measured structures and orders, it had the measured easy direction for 16 and the anisotropy constant within a factor of two for 10, but another order can reverse its sign. r²SCAN has no unique form for spins that can tilt. On 60 random magnets with small cells, in the DFT code but with smearing, older PAW data and coarser k-meshes, the spin–orbit part in its multicollinear form, which we trust less, differed from the projected form's by a median of 21%, and had the other sign for 6."}, "notes": ["An element's sites are numbered as they come in the structure.", "The remaining notes are on the crystal's structure and ground state.", "r²SCAN puts the magnetic metals Cr, Fe and Co too low in energy beside many of their compounds, so one that has been made can seem unstable, most of all where that element is among its competing phases. r²SCAN puts grey tin, the reference for Sn, about 0.1 eV per atom too far below white tin, the metal (against the real difference in Mehl et al., arXiv:2010.07168). So a metal's formation energy can be about 0.1 eV too high for each Sn atom, as our fit to measured intermetallics also finds, with a wide scatter. That changes its energy above the hull only where elemental Sn is a competing phase.", "r²SCAN can give a metal moments that are too large, or that the real one lacks, and can choose the wrong order."], "values": {"anisotropy_constant_MJ_per_m3": 0.55, "anisotropy_energy_meV_per_magnetic_atom": 0.073, "easy_axis": "b", "hard_axis": "[−0.12 0 1]", "direction_is_clear_of_the_k_point_error": true, "orbital_moments_μB": {"spins along b": {"Cr": -0.01, "Fe": 0.055, "Sn": 0.004}, "spins along [1 0 0.28]": {"Cr": -0.013, "Fe": 0.055, "Sn": -0.003}}}, "structure": {"cell": {"a": 5.719, "b": 5.438, "c": 4.095, "beta": 92.19}, "sites": [["Cr", "2a", 0, 0, 0], ["Fe", "4f", 0.25, 0.25, 0.5], ["Sn", "2b", 0, 0.5, 0], ["C", "2c", 0, 0, 0.5]], "relaxed_in": "r²SCAN", "starting_structure": "a calculated one from the Alexandria database"}, "ground_state": {"method": "r²SCAN", "program": "dft", "energy_above_hull_meV_per_atom": 130, "magnetic_order": "antiferromagnetic"}, "notes_on_the_results": {"notes": ["In the calculated order, spins are parallel out to 2.80 Å, and opposed in all of the Fe–Fe pairs at 2.86 Å and in all of the Cr–Fe pairs at 2.88 Å. The real crystal's pattern can be another.", "Spin–orbit coupling is added to the collinear state by second variation. In r²SCAN the spin moments within atomic spheres are Cr ±2.25, Fe ±2.39 μB. The magnetic atoms are taken to be those of Cr and Fe.", "The easiest direction is b. Spins along [1 0 0.28] cost 0.073 meV per magnetic atom more, and along [−0.12 0 1], the hardest, 0.230. The barrier between the first two is K = 0.55 MJ/m³, to within about 0.02 from the k-points and how they are summed.", "In meV per magnetic atom, the energy along [1 0 0.28] less that along b is made of +0.030 from spin–orbit coupling in second variation with smearing, +0.003 from removing the smearing and +0.041 from the dipolar fields between the atoms (without a sample's shape). Half the change in each element's spin–orbit energy is Cr −0.015, Fe −0.026, Sn +0.070, C +0.000. That splits what two elements cause together equally between them, and would add up to the first part if second order were exact.", "Orbital moments are means over a site's atoms, projected on orthogonalised (Löwdin) atomic orbitals, in second variation, and positive where parallel to the atom's spin.", "The dipolar part is summed over the spin density of the run without spin–orbit coupling. It leaves out each atom's field on itself, taking an atom to be all the points that lie nearest to it. With touching spheres as the atoms, it would be +0.036 meV per magnetic atom, in place of +0.041.", "In its projected form, r²SCAN sees the spin density only along the direction that is being tested, so a tilt of the spins away from that direction has no exchange field. Symmetry lets the spins cant when they lie along some of these directions. The projected form leaves out the energy of that canting, which can exceed the whole anisotropy, and reverse its sign.", "The finest k-mesh has 2,688 points. The directions' energies are summed on it by tetrahedra, which have no smearing but converge more slowly with the k-mesh. The density, the spin and orbital moments and the elements' shares have a Gaussian smearing of 0.1 eV. The PAW data and the cutoff, of 561 eV, are the defaults of the DFT code.", "The anisotropy is for 0 K, and includes the dipolar energy. We haven't tested the orbital moments against measurements. The anisotropy belongs to the distorted crystal, and can be quite different in space group P4/mmm, with which the relaxation began.", "The remaining notes are on the crystal's structure and ground state.", "The crystal's relaxation began in space group P4/mmm with 5 atoms in the primitive cell, and didn't keep that symmetry."]}, "run_times": {"this_property": ["r²SCAN single point (10 atoms, 336 k-points, spin-polarised): 31 s on 4 vCPUs (Intel Xeon).", "NumPy and SciPy, dipolar sum over the spin density: 4 s on 4 vCPUs (Intel Xeon).", "r²SCAN single point with force-theorem magnetic anisotropy, continued from the converged state (10 atoms, 336 k-points, 2,688-point k-mesh for the non-self-consistent bands, spin-polarised): 10 min on 4 vCPUs (Intel Xeon).", "Together these used 43 vCPU-minutes."]}}